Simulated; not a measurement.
{"fragment": "SiBrCl", "formula": "SiBrCl", "face": "Mo₅Si₃(110)", "about": "Part of a network of reactions for the thermal atomic layer deposition of Mo5Si3 on itself. The slab was cut from the crystal at rev-vdW-DF2's lattice (a = 9.661, c = 4.905 Å), and is 6.8 Å thick, with its lowest 39% of atoms held and Si outermost. In rev-vdW-DF2 it had the lowest surface energy of 18 endings of 3 low-index faces that aren't polar, each in its smallest cell, at chemical potentials midway between those of the film's equilibria with its two neighbouring solids. In rev-vdW-DF2's tests of this slab with Cl, CO and an adatom, a finer k-mesh than the energies' moved an energy of adsorption by up to 0.01 eV (0.7%), a wider cell (where the site was the same) by 0.010 eV (0.5%), and more held layers by 0.11 eV (5.8%), where the percentages are of those energies' mean size.", "method": "Plane-wave PAW DFT. rev-vdW-DF2 made the structures and vibrations, from starts that learned potentials proposed, and r²SCAN+rVV10, optB88-vdW and RPBE are single points on those structures. optB88-vdW is close kin to rev-vdW-DF2, so their agreement shows little, and RPBE has no dispersion, so it binds large fragments too weakly. A star marks what is adsorbed. Each fragment is alone in its cell on a clean face, where a film that grows is crowded and rough. Energies are electronic, with no zero-point energy unless they say so. The slab is Mo30Si24, with its lowest 21 atoms held, in a cell of 1.01 nm² by 22.5 Å, with a dipole correction. Its k-mesh is 2×2 shifted for structures and 3×3 for energies, which are extrapolated from a Gaussian smearing of 0.2 eV. Each energy had a search for lower electronic states. rev-vdW-DF2's also tested for a magnet, and the other methods have spin only where it found one. Free molecules and solids were relaxed in rev-vdW-DF2 too, in cells and meshes of their own, and each method has one cutoff for them and the slab. Atoms count as bonded within 1.22 times the sum of their covalent radii plus 0.1 Å, and hollows of different stacking aren't told apart. Wavenumbers are with the slab held still, so by the reduced mass the stretch of a bond to one of its atoms is too low, by up to about half where that atom is much the lighter.", "search": "The learned potential PET-MAD relaxed 112 starts, which were made by docking it at random sites. It then tried 64 changes to the lowest. Another learned potential relaxed 144 more starts. DFT relaxed 2 of the proposed structures.", "known_errors": ["Against 9 binding energies of H, O and small molecules on Ru, Rh and Ir, derived from measurements, the mean absolute error was 0.33 eV (29% of the mean size) in rev-vdW-DF2, 0.49 (43%) in r²SCAN+rVV10, 0.33 (29%) in optB88-vdW and 0.29 (25%) in RPBE. In rev-vdW-DF2, all of them were too strong. RPBE's error is mostly that of NH₃ and two alkanes, which it binds too weakly or not at all. In rev-vdW-DF2, 7 differences between them of over 0.2 eV (0.61 on average) were 25% off, and 100% had the right sign. So rev-vdW-DF2 missed our pass mark (0.2 eV and 25%, with differences under 50% off and 85% right in sign). Trends between faces are barely tested. No measured case had a halogen, a precursor or a large ligand, or was on Mo or a compound.", "A random 75 early fragments were searched again, about three times as hard and from another seed. In rev-vdW-DF2 that found a state over 0.1 eV lower (3% of a mean formation energy) in 6 of them, by at most 0.8 eV. The larger ones among them had had about 50 to 65 starts on PET-MAD, where later ones have 112."], "first_starts_that_became_something_else_on_PET-MAD": {"SiBr* + Cl*": 15, "SiCl* + Br*": 15, "Br* + Cl* + Si*": 7}, "formation_energy_eV": {"reaction": "HCl(g) + SiH4(g) + HBr(g) → SiBrCl* + 3 H2(g)", "rev-vdW-DF2": -2.81, "r²SCAN+rVV10": -2.85, "optB88-vdW": -2.85, "RPBE": -1.92, "range": "0.93 eV, 36% of their mean size (0.04 eV without RPBE)", "signs": "agree"}, "in_rev-vdW-DF2": {"bonded": "Si to 2 Mo", "bonds_to_the_slab_Å": {"Si2–Mo(s)": [2.5, 2.5]}, "own_bonds_Å": {"Cl1–Si2": 2.1, "Si2–Br3": 2.27}, "bader_charge_e": -0.27, "bader_charges_e": {"Cl1": -0.74, "Si2": 1.11, "Br3": -0.64}, "work_function_eV": {"clean": 4.92, "with_it": 5.42}, "d_band_centre_of_the_bonded_atoms_when_clean_eV": -0.32, "largest_move_of_a_slab_atom_Å": 0.15, "wavenumbers_cm-1": "27 38 62 87 119 199 208 406 492", "poses_and_their_eV_above_it_on_the_structures_mesh": [["Si to 2 Mo", 0.0], ["Si to 1 Mo and 1 Si", 0.53]], "structure_Å": "Cl1 0.00 0.00 2.51; Si2 1.20 -1.11 1.19; Br3 2.51 -2.33 2.59; Mo(s) 2.15 -0.08 -0.88; Mo(s) 0.24 -2.14 -0.88"}, "run_times": ["a search for a fragment's poses with the learned potential PET-MAD (57 atoms): 277 s on 16 vCPUs (Intel Xeon).", "relaxations with a learned potential, and not DFT (57 atoms): 14 s on one shared H100.", "rev-vdW-DF2 relaxation of a slab, 3 runs (54 to 57 atoms): 20 to 90 s each on 16 vCPUs (AMD EPYC, Intel Xeon).", "rev-vdW-DF2 single point on a slab, with a search for lower electronic states, 3 runs (54 to 57 atoms): 14 to 179 s each on 16 vCPUs (AMD EPYC, Intel Xeon).", "r²SCAN+rVV10 single point on a slab, with a search for lower electronic states, 2 runs (54 to 57 atoms): 94 to 105 s each on 16 vCPUs (Intel Xeon).", "optB88-vdW single point on a slab, with a search for lower electronic states, 2 runs (54 to 57 atoms): 19 to 26 s each on 16 vCPUs (AMD EPYC).", "RPBE single point on a slab, with a search for lower electronic states, 2 runs (54 to 57 atoms): 16 to 27 s each on 16 vCPUs (AMD EPYC, Intel Xeon).", "rev-vdW-DF2 force constants of an adsorbate by finite differences in the DFT code (57 atoms): 117 s on 16 vCPUs (AMD EPYC)."]}